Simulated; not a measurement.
{"formula": "LaNiSb", "space_group": "I4_1md", "property": "optical response and colour of a metal", "method": {"name": "r²SCAN", "program": "dft", "known_error": "In our tests on 21 metals, its reflectance near 633 nm missed the measured one by 4 percentage points in the median, but by 19 to 28 in copper, TiN and AuAl₂, and in an earlier test by 38 in VN."}, "notes": ["The spectrum is that of independent particles, without local fields or spin–orbit coupling. The free electrons' damping isn't calculated, but taken as 0.1 eV. The transitions between bands are smeared by 0.1 eV, and their lifetimes, which would smooth peaks and dips, are left out.", "A reflectance is a flat surface's at normal incidence, and the colour is that of its mirror reflection in daylight. They and ε are means over polarisations. The film is free-standing and has that mean ε, and the sunlight is AM1.5G. The sphere is far smaller than the wavelength, and a value for a range is a mean over photon energy. The dip is the lowest clear local minimum from 390 to 750 nm, and its place is only rough.", "r²SCAN misplaces the f levels of La, so the transitions from or to them are unreliable.", "The lowest plasmon is taken as the first energy at which ε₁ rises through zero with an ε₂ under 2, or under 5 if that zero is sharp. The strongest peak of energy loss can lie far higher. Over 8 eV ε₁ often grazes zero, so the plasmon can be many eV wide, and another zero could have counted. Its energy hasn't been tested against measurement."], "caution": "The crystal's structure or ground state is in some doubt; see the notes after the results.", "values": {"unscreened_plasma_energy_of_free_electrons_eV": 1.96, "least_unscreened_plasma_energy_over_polarisations_eV": 1.4, "polarisation_of_plasmon_and_onset": "across c", "lowest_plasmon_eV": 13.33, "interband_onset_eV": null, "reflectance_percent": {"450 nm": 34, "550 nm": 40, "633 nm": 43, "650 nm": 43}, "permittivity_at_633_nm": {"ε1": 3.3, "ε2": 13}, "dip_in_reflectance": {"wavelength_nm": 460, "reflectance_percent": 34}, "interband_ε2": {"0.5 eV": 11, "0.75 eV": 20, "1 eV": 32, "1.25 eV": 21, "1.5 eV": 21, "2 eV": 13, "3 eV": 9.7, "5 eV": 10}, "colour_CIELAB": {"L*": 70, "a*": 1, "b*": 7, "C*": 7}, "sunlight_absorbed_by_an_opaque_piece_percent": 54, "daylight_through_a_10_nm_film_percent": 37, "width_of_hyperbolic_range_eV": 0.0, "absorption_of_a_small_sphere_in_water_um2_per_um3": {"400 to 700 nm": 17, "700 to 1350 nm": 6.0}, "mean_interband_ε2_from_800_to_2500_nm": 22}, "structure": {"cell": {"a": 4.339, "c": 15.223}, "sites": [["La", "4a", 0, 0, 0], ["Ni", "4a", 0, 0, 0.4164], ["Sb", "4a", 0, 0, 0.5832]], "relaxed_in": "r²SCAN", "starting_structure": "a calculated one from the Alexandria database"}, "ground_state": {"method": "r²SCAN", "program": "dft", "energy_above_hull_meV_per_atom": 70, "magnetic_order": "none"}, "notes_on_the_results": {"notes": ["The free electrons' plasma energy is 1.96 eV (2.2 across c and 1.4 along c). The plasmon is given for light polarised across c, where the crystal conducts best. That polarisation's ε₁ first rises through zero at 0.43 eV, but with an ε₂ of 16 that is too damped to count as a plasmon. The lowest zero that is sharp, or has little loss, is the plasmon at 13.33 eV.", "Up to 8 eV, the mean ε₂ of the transitions between bands has local peaks of 32 at 1.0 eV, 12 at 4.8 eV and 9.5 at 6.5 eV. For light polarised across c, the ε₂ of the transitions between bands is already over 1 at 0.3 eV, the lowest energy that is looked at, so no onset is given. A clear window, in which it stays under 1 just above the plasmon, is looked for only where the plasmon lies under 5 eV.", "At 633 nm, depending on the polarisation, it reflects 42% across c and 45% along c, a contrast of 4 points by the unrounded values.", "The absorption of a small sphere of it in water has no strong, clear peak between 0.5 and 5 eV, but rises to 47 μm² per μm³ by 5 eV. The sphere's plasmon needs ε₁ near −3.5 and a small ε₂.", "From 4.87 eV to 5.08 eV, ε₁ is negative for one polarisation and positive for another, and that is the widest of several such stretches. But to count as hyperbolic it has to be larger in size than ε₂ in both, and no such range is 0.05 eV wide. Within that stretch it comes nearest at 4.91 eV, where ε is 0.98 + 9.7i across c and −1.7 + 15i along c.", "The remaining notes are on the crystal's structure and ground state.", "Another structure of this formula, one from the Materials Project in space group P6_3/mmc, lies 15 meV per atom below the crystal."]}, "run_times": {"this_property": ["r²SCAN single point with independent-particle optics (6 atoms, 400 k-points, 200-point k-mesh for the optics, 121 bands, k·p interpolation between the k-points): 52 s on 4 vCPUs (Intel Xeon)."]}}